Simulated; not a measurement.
{"formula": "AgBrF", "space_group": "C2/c", "property": "relaxed structure and formation energy", "method": {"name": "r²SCAN", "program": "dft", "known_error": "On oxides and halides in our tests, it missed measured formation enthalpies by 0.07 eV per atom and volumes by 1% on average. Its competing phases and elements may have used any of our builds. Put on one zero, their energies agreed within 0.13 meV per atom in nine of ten, but about one magnetic run in fifty ended in another state."}, "notes": ["A learned potential took the relaxation's first steps, and DFT finished it. No distortion of lower symmetry was looked for, except any that an order of spins or orbitals brings, so the crystal may be unstable against one.", "The hull is built from a list of measured and predicted phases of these elements, in the same method. Most of those were relaxed by a learned potential and then loosely by DFT, which in a few left the potential's cell as it was.", "In our tests the cohesive energies of 22 transition metals missed by 0.4 eV per atom on average, and a compound carries its elements' errors in proportion.", "The states at the Fermi level are averaged over about 0.1 eV.", "The formation energy is relative to fcc Ag, solid Br₂ and F₂ molecules.", "Our list of phases has no other structure of this formula, so none was compared."], "caution": "Some of these results are doubtful; see the notes after them.", "structure": {"cell": {"a": 5.938, "b": 5.803, "c": 7.767, "beta": 100}, "sites": [["Ag", "4c", 0.25, 0.25, 0], ["Br", "4e", 0, 0.5251, 0.25], ["F", "4a", 0, 0, 0]], "relaxed_in": "r²SCAN", "before_relaxation": {"source": "a calculated one from the Alexandria database", "space_group": "C2/c", "cell": {"a": 6.062, "b": 5.946, "c": 7.862, "beta": 101.41}, "sites": [["Ag", "4c", 0.25, 0.25, 0], ["Br", "4e", 0, 0.527, 0.25], ["F", "4a", 0, 0, 0]]}}, "values": {"formation_energy_eV_per_atom": -0.807, "energy_above_hull_meV_per_atom": 20, "cohesive_energy_eV_per_atom": 2.5, "band_gap_eV": 0.0, "states_at_fermi_level_per_eV_per_atom": 0.32, "unenhanced_sommerfeld_coefficient_mJ_per_K2_per_mol_of_atoms": 0.74, "density_g_per_cm3": 5.21, "volume_Å3_per_atom": 21.97, "magnetic_order": "none", "list_of_orders": [{"order": "spins opposed in half of the Ag–Ag pairs at 4.15 Å", "energy_meV_per_magnetic_atom": -4.0}, {"order": "no moments", "energy_meV_per_magnetic_atom": 0}], "dimensions_of_bonding": 3, "is_polar": false, "nearest_neighbours_Å": {"Ag–F": 2.08, "Ag–Br": 2.58}, "neighbours": {"Ag": "2 F at 2.08 Å (180° apart) and 4 Br (2 at 2.58 and 2 at 3.09 Å) [AgF₂Br₄ octahedron, uneven bonds, angles 86 to 94°]", "Br": "4 Ag (2 at 2.58 and 2 at 3.09 Å, the nearest two 119° apart)", "F": "2 Ag at 2.08 Å (180° apart)"}, "lowest_mixture_of_other_formulas": [{"formula": "AgF2", "space_group": "Pbca", "share_of_atoms": 0.5, "formation_energy_eV_per_atom": -1.328, "structure_is_from": "the Materials Project"}, {"formula": "Ag2Br3", "space_group": "Cm", "share_of_atoms": 0.417, "formation_energy_eV_per_atom": -0.392, "structure_is_from": "Alexandria"}, {"formula": "Br2", "share_of_atoms": 0.083}], "energy_above_that_mixture_meV_per_atom": 20}, "notes_on_the_results": {"notes": ["Through its 4 Br and 2 F, Ag shares edges with 2 Ag, and corners with 10 Ag (Ag–F/Br–Ag 117 to 180°).", "The relaxed crystal is itself among the listed phases, one from Alexandria.", "This is the lowest state found from nine collinear starts. The list's distances and energies, per magnetic atom, are from rougher runs with fewer k-points, on the structure relaxed from parallel spins. With the two compared states relaxed and with the full k-points, the lowest of them loses its moments. The atoms that count as magnetic here are half of the Ag.", "By the formula's charges, there are holes on its Ag or its anions, which r²SCAN may spread too far. So the real crystal may have moments or a gap, as most other salts with such holes do in our calculations."]}, "run_times": {"relaxation_and_ground_state": ["The learned potential PET-MAD, first guess at the structure, which DFT may not use (6 atoms): 14 s on 4 vCPUs (AMD EPYC).", "r²SCAN single point, 18 runs: from 5 s (6 atoms, 150 k-points, light settings) to 39 s (12 atoms, 75 k-points, spin-polarised, light settings) on 4 vCPUs (Intel Xeon), summing to 4.9 min.", "r²SCAN single point, 8 runs (12 atoms, spin-polarised): from 4 s (72 k-points, light settings) to 73 s (360 k-points) on 16 vCPUs, summing to 2.5 min.", "r²SCAN relaxation (6 atoms, 300 k-points, 5 steps): 10 s on 16 vCPUs (Intel Xeon).", "r²SCAN single point with band energies (6 atoms, 384 k-points, bands at 501 k-points): 5 s on 16 vCPUs (AMD EPYC).", "Together these used 64 vCPU-minutes."]}}